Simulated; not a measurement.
{"formula": "BiSc5Te4", "space_group": "Immm", "property": "orbital make-up of the electronic states", "method": {"name": "r²SCAN+rVV10, with Löwdin's projections of the states", "program": "our DFT code", "known_error": "In our tests on 61 crystals, our DFT code and VASP agreed within 0.05 eV on a centre and 1 point on a share nine times in ten, but another choice of orbitals often changes a share by 10 to 60% of itself, and typically moves a centre by 0.1 eV, or by 0.3 for an early metal's d and 0.7 for a metal's p."}, "notes": ["Our DFT code projects the states on free atoms' orbitals, made orthogonal by Löwdin's method, and our own script averages over energy, so counts and shares are approximate.", "A shell's centre is the mean energy of the middle 80% of its filled states, over all its element's atoms, and its marks are the means around their 10% and 90% points. Its count includes its share of the bonds, so a formally empty shell has one too.", "Energies are from the Fermi level, and states are counted down to −17 eV. A shell may have gaps between its marks, so its centre is a mean and needn't be a level. Weight in a distant band can pull a mark far out, and the centre too.", "Densities of states are of both spins, and are converged to about 5%, except beside narrow peaks and in dips. Those at the Fermi level are averaged over about 0.1 eV, so beside a steep edge they take in its tail.", "The rest of the states lies in shells that aren't named, such as most elements' outer s, or in no orbital, as between the atoms. Most metals' empty p shells aren't projected on, so their neighbours' counts and shares take in part of that weight.", "The d shell of Sc is wide enough to take in part of the neighbours' states, so its weight in the filled states and at the Fermi level can be too high.", "These states are calculated without spin–orbit coupling, which would split Bi 6p and Te 5p."], "values": {"filled_shells": {"Bi 6s": {"electrons_per_atom": 1.7, "centre_eV": -11.7, "lower_mark_eV": -11.9, "upper_mark_eV": -10.8}, "Bi 6p": {"electrons_per_atom": 4.0, "centre_eV": -3.08, "lower_mark_eV": -5.3, "upper_mark_eV": -2.0}, "Sc 3d": {"electrons_per_atom": 2.0, "centre_eV": -2.78, "lower_mark_eV": -7.5, "upper_mark_eV": -0.2}, "Te 5s": {"electrons_per_atom": 1.7, "centre_eV": -12.94, "lower_mark_eV": -13.4, "upper_mark_eV": -12.2}, "Te 5p": {"electrons_per_atom": 4.7, "centre_eV": -4.64, "lower_mark_eV": -6.0, "upper_mark_eV": -3.3}}, "states_at_the_fermi_level_per_eV_per_atom": 0.66, "mean_states_per_eV_per_atom_in_ranges_from_the_fermi_level": {"−1.5 to 0 eV": 0.27, "−0.3 to 0 eV": 0.56, "0 to 0.3 eV": 0.8, "0 to 1.5 eV": 1.88}, "shares_at_the_fermi_level_percent": {"Sc 3d": 87, "Te 5p": 4, "Bi 6p": 1, "the rest": 7}, "states_at_the_fermi_level_per_eV_per_atom_of_its_element": {"Bi 6s": 0.006, "Bi 6p": 0.09, "Sc 3d": 1.15, "Te 5s": 0.006, "Te 5p": 0.064}}, "structure": {"cell": {"a": 4.159, "b": 5.881, "c": 20.826}, "sites": [["Bi", "2a", 0, 0, 0], ["Sc", "2d", 0.5, 0, 0.5], ["Sc", "4j", 0.5, 0, 0.1007], ["Sc", "4j", 0.5, 0, 0.3], ["Te", "4i", 0, 0, 0.2006], ["Te", "4i", 0, 0, 0.3997]], "relaxed_in": "r²SCAN+rVV10", "starting_structure": "a calculated one from the Alexandria database"}, "ground_state": {"method": "r²SCAN+rVV10", "program": "our DFT code", "energy_above_hull_meV_per_atom": 61, "magnetic_order": "none"}, "notes_on_the_results": {"notes": ["Within 1.5 eV of the Fermi level the density of states, per eV and atom and averaged over about 0.1 eV, is highest (3.33) at +1.25 eV. Within 1.5 eV of the Fermi level it is lowest (0.053) at the lower end of that range."]}, "run_times": {"this_property": ["Our DFT code, r²SCAN+rVV10 single point with density of states (10 atoms, 9×9×9 k-mesh, 16×16×16 k-mesh for the density of states): 74 s on 16 vCPUs (AMD EPYC)."]}}